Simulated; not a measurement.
{"formula": "CdGeAs2", "space_group": "I-42d", "property": "sound speeds, the Debye temperature, and rough estimates of the thermal conductivity", "method": {"name": "Christoffel's equation for sound, starting from the crystal as relaxed in vdW-DF3-opt2", "program": "VASP 6.6.1", "run_in": "vdW-DF3-opt2", "by_quantity": ["Debye temperature, longitudinal speed of sound, transverse speed of sound: vdW-DF3-opt2, from the elastic constants"], "in_general": "The elastic constants, from strained cells in the ground state's own method, give the speeds and the Debye temperature. Cahill's model gives the conductivity of a glass, and Slack's formula a rough one for the crystal, with no scattering calculated and the anharmonicity guessed from Poisson's ratio. In our test on 51 measured crystals, with r²SCAN's elastic constants, Slack's was typically off by a factor of 2.6, either way. The ground state's own program gives the stresses. Our own scripts fit the elastic constants to them, and apply the published formulas."}, "values": {"longitudinal_sound_speed_of_a_polycrystal_in_km/s": 4.12, "shear_sound_speed_of_a_polycrystal_in_km/s": 2.24, "Debye_mean_of_the_sound_speeds_in_km/s": 2.47, "highest_sound_speed_in_any_direction_in_km/s": 4.39, "lowest_sound_speed_in_any_direction_in_km/s": 1.74, "acoustic_impedance_of_a_polycrystal_in_MRayl": 22.4, "Debye_temperature_from_the_elastic_constants_in_K": 250, "least_lattice_thermal_conductivity_at_300_K_by_Cahill's_model_in_W/(m_K)": 0.52, "lattice_thermal_conductivity_at_300_K_by_Slack's_formula_in_W/(m_K)": 3.4}, "structure": {"cell": {"a": 6.002, "c": 11.37}, "sites": [["Cd", "4a", 0, 0, 0], ["Ge", "4b", 0, 0, 0.5], ["As", "8d", 0.2756, 0.25, 0.125]], "relaxed_in": "vdW-DF3-opt2", "starting_structure": "a calculated one from the Materials Project"}, "notes_on_the_results": {"notes": ["Sound, from the elastic constants by VASP's vdW-DF3-opt2: in a polycrystal 4.12 km/s lengthwise and 2.24 in shear, from a bulk modulus of 55.9 GPa, a shear modulus of 27.2 GPa and a density of 5.43 g/cm³. Its acoustic impedance is 22.4 MRayl.", "The three waves' speeds in km/s are 3.90, 2.61 and 2.56 along a; 3.67, 2.61 and 2.61 along c. Over all directions they range from 1.74 to 4.39.", "Debye temperature: 250 K, from a mean speed of 2.47 km/s, which is over the single crystal's directions and weights the slowest waves most.", "Cahill's model gives 0.52 W/(m K) at 300 K for the conductivity that its lattice would have as a glass, which is roughly the least that it could have.", "Slack's formula gives 3.4 W/(m K) at 300 K, for 8 atoms in the primitive cell and a Grüneisen parameter of 1.72, which is only guessed from Poisson's ratio, 0.29. No scattering of phonons was calculated."]}, "run_times": {"this_calculation": ["The learned potential PET-OMat, finite-difference Hessian to precondition DFT's relaxation, 4 runs (8 atoms): 12 s each on 4 vCPUs (AMD EPYC), summing to 48 s.", "VASP, vdW-DF3-opt2 relaxation in a fixed cell for the elastic constants, 4 runs (8 atoms, 11×11×11 k-mesh): from 7.6 min (2 steps) to 27 min (3 steps) on 16 vCPUs, summing to 67 min.", "Together these used 18 vCPU-hours."]}}